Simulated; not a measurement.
{"formula": "PrNdCu2O2S2", "space_group": "P4mm", "property": "effective masses", "method": {"name": "r²SCAN without spin–orbit coupling or phonons, as the bare bands' conductivity masses, averaged over each edge's carriers at 300 K", "program": "Our DFT code and BoltzTraP2 26.3.1", "known_error": "We have no test with 4f electrons in the core, and in our tests against HSE06 with spin–orbit coupling, r²SCAN's mean masses were 8% off for the electrons of 12 semiconductors and 13% off for the holes of nine, which were mostly too light."}, "notes": ["A carrier's mass is the harmonic mean over directions.", "The distance to the next band is the least at one k-point, among the states within 0.1 eV of the edge.", "Real 4f levels, which are left out, can lie within the gap, and then take the place of a band edge.", "The remaining notes are on the crystal's structure and ground state.", "Pr and Nd are calculated as trivalent, with their 4f electrons held in the core, so those moments and levels are left out. Their PAW files are pslibrary's, regenerated with an added f projector that was set by agreement with VASP.", "Pr's filled 4f level can really lie above the anions' bands, and narrow the gap greatly.", "r²SCAN puts Cu's and Ag's filled d levels too high, so such a compound's gap is typically 0.6 to 1.1 eV too narrow, and can close."], "values": {"electron_mass_mₑ": 0.41, "electron_masses_by_direction_mₑ": {"in the ab plane": 0.36, "along c": 0.58}, "electron_density_of_states_mass_mₑ": 0.4, "effective_density_of_conduction_states_at_300_K_per_cm3": 6.3e+18, "conduction_bottom_at": "Γ", "distance_to_the_next_conduction_band_eV": 0.21, "hole_mass_mₑ": 1.3, "hole_masses_by_direction_mₑ": {"in the ab plane": 0.97, "along c": 5.6}, "hole_density_of_states_mass_mₑ": 2.8, "effective_density_of_valence_states_at_300_K_per_cm3": 1.2e+20, "valence_top_at": "Γ", "distance_to_the_next_valence_band_eV": 0.0}, "structure": {"cell": {"a": 3.943, "c": 8.472}, "sites": [["Pr", "1a", 0, 0, 0], ["Nd", "1b", 0.5, 0.5, 0.2931], ["Cu", "2c", 0.5, 0, 0.6457], ["O", "2c", 0.5, 0, 0.1491], ["S", "1a", 0, 0, 0.4846], ["S", "1b", 0.5, 0.5, 0.8092]], "relaxed_in": "r²SCAN", "starting_structure": "a calculated one from the Open Quantum Materials Database"}, "ground_state": {"method": "r²SCAN", "program": "our DFT code", "energy_above_hull_meV_per_atom": 8, "magnetic_order_without_4f_moments": "none"}, "notes_on_the_results": {"notes": ["Two bands meet at the valence top, to within 5 meV."]}, "run_times": {"this_property": ["Our DFT code, r²SCAN single point with band energies, 5 runs (8 atoms, 64 k-points): from 7 s (bands at 1 k-point) to 36 s (bands at 124 k-points) on 4 vCPUs (Intel Xeon), summing to 1.9 min.", "Our DFT code, r²SCAN single point with band energies, 2 runs (8 atoms, 64 k-points, bands at 320 k-points): 13 to 17 s each on 16 vCPUs (Intel Xeon).", "BoltzTraP2, band interpolation and Boltzmann transport (8 atoms, 6 bands, 416 irreducible k-points): 14 s on 4 vCPUs (Intel Xeon).", "Together these used 16 vCPU-minutes."]}}